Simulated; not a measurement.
{"formula": "Nb2Ir2GeSi", "space_group": "Pm", "property": "Bader charges", "method": {"name": "r²SCAN, with Bader's analysis of the density", "program": "our DFT code", "known_error": "In our tests on over 100 crystals, our DFT code's and VASP's mean charges of an element differed by 0.01 e in the median, and by about 0.3 e at most, in perchlorates, where our DFT code's match a calculation with all the electrons."}, "notes": ["Sites are numbered by element in the order of the structure's list, and are given only where an element's atoms differ by 0.05 e or more.", "A Bader charge is not an oxidation state: in a salt it's usually smaller, and in an alloy it also counts how the atoms share the space.", "Our own script averages the atoms' charges, and gives any maximum of the density on a bond between two like atoms of a non-metal or metalloid to those atoms.", "The values leave out spin–orbit coupling.", "The remaining notes are on the crystal's structure and ground state.", "In an intermetallic compound, boride, carbide or silicide of a transition metal, the gap in r²SCAN can be too wide as well as too narrow."], "values": {"mean_charges_e": {"Nb": 1.5, "Ir": -1.65, "Ge": 0.0, "Si": 0.29}, "charges_of_unlike_sites_e": {"Ir1": -1.71, "Ir2": -1.71, "Ir3": -1.52, "Ir4": -1.65, "Ir5": -1.59, "Ir6": -1.71, "Ir7": -1.65, "Ir8": -1.65}, "mean_basin_volumes_Å3": {"Nb": 13.8, "Ir": 22.8, "Ge": 17.0, "Si": 15.2}}, "structure": {"cell": {"a": 10.31, "b": 4.208, "c": 10.312, "beta": 109.46}, "sites": [["Nb", "1a", 0, 0, 0], ["Nb", "1a", 0.2485, 0, 0.7506], ["Nb", "1a", 0.4975, 0, 0.497], ["Nb", "1a", 0.7507, 0, 0.2496], ["Nb", "1b", 0.1243, 0.5, 0.3738], ["Nb", "1b", 0.3743, 0.5, 0.1236], ["Nb", "1b", 0.6254, 0.5, 0.8754], ["Nb", "1b", 0.8725, 0.5, 0.6242], ["Ir", "1a", 0.0011, 0, 0.2474], ["Ir", "1a", 0.2468, 0, 0.9997], ["Ir", "1a", 0.4993, 0, 0.7495], ["Ir", "1a", 0.7447, 0, 0.4958], ["Ir", "1b", 0.1228, 0.5, 0.6282], ["Ir", "1b", 0.3731, 0.5, 0.3694], ["Ir", "1b", 0.6287, 0.5, 0.1276], ["Ir", "1b", 0.8771, 0.5, 0.8773], ["Ge", "1a", 0.5, 0, 0.0001], ["Ge", "1a", 0.7491, 0, 0.7492], ["Ge", "1a", 0.9986, 0, 0.4994], ["Ge", "1b", 0.3734, 0.5, 0.6237], ["Si", "1a", 0.2491, 0, 0.2482], ["Si", "1b", 0.1237, 0.5, 0.875], ["Si", "1b", 0.6237, 0.5, 0.3731], ["Si", "1b", 0.8757, 0.5, 0.1248]], "relaxed_in": "r²SCAN", "starting_structure": "a calculated one from the Open Quantum Materials Database"}, "ground_state": {"method": "r²SCAN", "program": "our DFT code", "energy_above_hull_meV_per_atom": 45, "magnetic_order": "none"}, "run_times": {"this_property": ["Our DFT code, r²SCAN single point with Bader charges (24 atoms, 100 k-points): 60 s on 16 vCPUs (Intel Xeon)."]}}